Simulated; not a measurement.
{"formula": "La2BiO5", "space_group": "C2", "property": "large polarons", "method": {"name": "r²SCAN, by Fröhlich's model and Feynman's solution of it, from the band masses, the Born charges and the vibrations at Γ", "program": "dft", "known_error": "In our tests on six simple semiconductors and halides, the electrons' coupling lay within 20% of the value that follows from measurements in five (listed by Devreese, arXiv:cond-mat/0004497) and was half of it in CuCl (whose measured phonon we took from memory), and holes, edges of d or f bands and compounds of Pb, Bi or Po weren't tested."}, "notes": ["Spin–orbit coupling is left out. Where an edge is made of the levels of Bi, other than s levels, it can change that carrier's mass severalfold, and the other values change with the mass.", "Masses are in electron masses, at the polar phonons' energy from each band edge, and α is the Fröhlich coupling. The model leaves out short-range forces, which can trap a carrier whatever its α.", "Here k is in the reciprocal vectors of the cell that is given.", "The remaining notes are on the crystal's structure and ground state.", "The gap in r²SCAN is typically 20 to 30% too narrow, by our tests."], "caution": "Some of these results are doubtful; see the notes after them.", "values": {"electron_frohlich_coupling": 2.72, "electron_polaron_binding_meV": 156, "electron_polaron_mass_m_e": 2.1, "hole_frohlich_coupling": 5.87, "hole_polaron_binding_meV": null, "hole_polaron_mass_m_e": null, "mean_longitudinal_polar_phonon_meV": 55}, "structure": {"cell": {"a": 5.684, "b": 17.008, "c": 5.613, "beta": 93.78}, "sites": [["La", "2a", 0, 0, 0], ["La", "2a", 0, 0.3247, 0], ["La", "2a", 0, 0.6618, 0], ["La", "2b", 0, 0.1633, 0.5], ["Bi", "2b", 0, 0.5115, 0.5], ["Bi", "2b", 0, 0.8074, 0.5], ["O", "4c", 0.1603, 0.4259, 0.7337], ["O", "4c", 0.2351, 0.7451, 0.2616], ["O", "4c", 0.2383, 0.585, 0.7373], ["O", "4c", 0.2495, 0.2531, 0.2447], ["O", "4c", 0.248, 0.5518, 0.2616]], "relaxed_in": "r²SCAN", "starting_structure": "a calculated one from the Alexandria database"}, "ground_state": {"method": "r²SCAN", "program": "dft", "energy_above_hull_meV_per_atom": 109, "magnetic_order": "none"}, "notes_on_the_results": {"notes": ["ε∞ is 4.77 and ε₀ is 20.8, and 1/ε∞ − 1/ε₀, as a mean over directions, is 0.160. The longitudinal polar modes that screen most lie between 27 and 72 meV.", "Electrons, at the zone-boundary point k = (0, 1, 0): the conductivity mass is 1.1, and α uses ⟨√m⟩² = 1.1. Summed over the polar modes, α is 2.72, and with a mean phonon of 55 meV the length √(ħ/2mω) is 7.8 Å. The polaron is bound by 156 meV, and its mass is 2.1. With the band's anisotropy, the coupling adds to the polaron's mass, to first order, as α = 3.11 would in a round band. By direction and band, the masses run from about 0.58 to 1.8 or more, so one mass stands for them only roughly.", "Holes, at a point near k = (0.46, 0.92, −0.4): the conductivity mass is 5.1, and α uses ⟨√m⟩² = 5.2. Summed over the polar modes, α is 5.87, and with a mean phonon of 55 meV the length √(ħ/2mω) is 3.6 Å. The polaron is bound by 358 meV, and its mass is 40. With the band's anisotropy, the coupling adds to the polaron's mass, to first order, as α = 6.68 would in a round band. By direction and band, the masses run from about 2.8 to 15 or more, so one mass stands for them only roughly. The polaron's binding and mass count as no value, since so strongly coupled a carrier may well trap itself and hop, which a large polaron's model doesn't describe.", "Each band within 0.12 eV of an edge is calculated out to 0.4 Å⁻¹ from it, and interpolated smoothly between the calculated directions. The conductivity mass is from the carriers' mean squared speed in those bands, by Boltzmann's weights. Their kT is set to two fifths of the phonons' energy, so that a parabolic band's current would be carried at that energy.", "For the coupling and the range of masses, a band is taken as a parabola in each direction, which understates α and the polaron's mass where it flattens further out. Where it doesn't reach the phonons' energy, the parabola is fitted where it comes nearest to that, and is rough. In the coupling, a split-off band counts by its Boltzmann factor at 300 K, or is left out if it's over 0.04 eV away and flat in some direction. A polaron's mass is the conductivity mass times the factor that Feynman's whole solution gives for the ellipsoid that best fits its band.", "With so narrow a calculated gap, ε∞ and a light band's mass can be far off, and the polarons' values with them."]}, "run_times": {"this_property": ["r²SCAN DFPT Γ-point phonons, permittivity and Born charges with their ground state (16 atoms, 60 k-points, further k-points of its own for the field's response): 1.9 min on 16 vCPUs (Intel Xeon).", "r²SCAN single point with band energies, 2 runs (16 atoms, 32 k-points): 32 s (bands at 105 k-points) and 87 s (bands at 393 k-points) on 16 vCPUs (Intel Xeon).", "r²SCAN single point with band energies, 2 runs (16 atoms, 32 k-points): 22 s (bands at 1 k-point) and 37 s (bands at 17 k-points) on 4 vCPUs (Intel Xeon).", "Together these used 66 vCPU-minutes."]}}